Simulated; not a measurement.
{"formula": "CuAs2O4", "space_group": "P4_2/mbc", "property": "relaxed structure and ground state", "method": {"name": "r²SCAN+D3", "program": "dft", "in_general": "The crystal is relaxed with density functional theory in a plane-wave PAW code, using r²SCAN+D3, with spin. That is r²SCAN, a meta-GGA functional, with the D3(BJ) correction for dispersion forces. DFT starts from a learned potential's guess (PET-MAD or PET-OMat) where that lies near the starting structure, and from the starting structure too where the guess goes far. A few collinear magnetic orders are tried wherever a moment survives, and the relaxation keeps the starting symmetry unless such an order lowers it. All this is at 0 K, for perfectly ordered crystals, without zero-point energy, spin–orbit coupling or a Hubbard U. D3 adds an attraction between pairs of atoms, whose strength goes by their elements and their numbers of neighbours. It is used with Becke–Johnson damping and without its three-body term. D4 has one, but its pair terms differ too, since they depend on charges and have other fitted numbers. In the binding between layers, chains or molecules, that difference outweighed the triples in about half of 38 crystals that we compared. For some elements the pairs' strength can change abruptly with the number of neighbours, which put steps of up to 75 meV per atom in the energies of their measured crystals as we scaled the cells. Such steps turned up with Cr, Mn, Fe, Co, Ni, Ge, Mo, Tc, Ru, Pd, In, Sn, W, Re, Tl and Pb, though seldom with some of them.", "caveats": ["r²SCAN binds monovalent Cu in oxides too weakly against divalent Cu and the metal, by about 0.1 eV for each Cu atom in our test against measurement. So it makes Cu₂O unstable against CuO and Cu, though the real one is stable."]}, "notes": ["r²SCAN binds monovalent Cu in oxides too weakly against divalent Cu and the metal, by about 0.1 eV for each Cu atom in our test against measurement. So it makes Cu₂O unstable against CuO and Cu, though the real one is stable."], "structure": {"cell": {"a": 8.568, "c": 5.528}, "sites": [["Cu", "4d", 0, 0.5, 0.25], ["As", "8h", 0.1596, 0.2001, 0], ["O", "8g", 0.2015, 0.7015, 0.25], ["O", "8h", 0.1249, 0.4033, 0]], "relaxed_in": "r²SCAN+D3", "starting_structure": "a measured one from the Crystallography Open Database", "before_relaxation": {"space_group": "P4_2/mbc", "cell": {"a": 8.592, "c": 5.573}, "sites": [["Cu", "4d", 0, 0.5, 0.25], ["As", "8h", 0.1613, 0.2008, 0], ["O", "8g", 0.2034, 0.7034, 0.25], ["O", "8h", 0.1246, 0.4029, 0]]}}, "values": {"volume_Å3_per_atom": 14.5, "density_g_per_cm3": 4.54, "formation_energy_eV_per_atom": -1.128, "band_gap_eV": 1.65, "least_direct_gap_eV": 1.78, "magnetic_order": "ferromagnetic", "net_spin_moment_μB_per_formula_unit": 1.0, "largest_atomic_spin_moment_μB": 0.69}, "measured": ["Measured at an unlisted temperature: a = 8.592 Å and c = 5.573 Å (Pertlik, Mineralogy and Petrology, 1975; COD 9009582). The relaxed volume is 1.4% smaller. In the measured cell, the relaxed fractional coordinates put every atom within 0.03 Å of its measured place."], "notes_on_the_results": {"notes": ["Relaxed CuAs₂O₄: space group P4_2/mbc, 28 atoms in the primitive cell, 14.50 Å³ per atom, 4.54 g/cm³", "Neighbours: Cu has 6 O (4 at 1.93 and 2 at 2.44 Å) [CuO₆ octahedron, uneven bonds, angles 85 to 95°]. As has 3 O (1 at 1.77 and 2 at 1.82 Å) [AsO₃ trigonal pyramid]. O1 has 2 As at 1.82 Å (126° apart) and 1 Cu at 2.44 Å. O2 has 1 As at 1.77 Å and 2 Cu at 1.93 Å. The shortest Cu–Cu distance is 2.76 Å.", "Formation energy: −1.128 eV per atom, from fcc Cu (space group Fm-3m), grey As (space group R-3m) and O₂ molecules.", "Magnetism: ferromagnetic, with a net moment of 1.00 μB per formula unit (μ₀M = 0.115 T). The moments within atomic spheres, whose radii are about 0.4 of each atom's shortest bond and so grow with it, are Cu 0.69, O2 0.13 μB.", "This is the lowest state found from 11 collinear starts. On the structure relaxed from parallel spins, rougher runs with fewer k-points give the states these energies in meV per Cu, by the share of Cu–Cu pairs that are opposed: parallel, 0; none at 2.76 Å and half at 6.06 Å, +1.3; none at 2.76 Å and all at 6.06 Å, +2.6; half at 2.76 Å and half at 6.06 Å, +4.3; all at 2.76 Å and all at 6.06 Å, +11.4. With the full k-points, and relaxed only where that promised a gain, the best other state lies 1.3 meV per Cu higher. The list leaves out further states, from +4.3 up.", "Band gap (r²SCAN+D3): 1.65 eV, from the top of the valence bands at M in the majority spin to the bottom of the conduction bands at A in the other. The least direct gap within one spin is 1.78 eV, at a point near k = (0.04, 0.04, 0.41). Here k is in the reciprocal axes of the conventional cell."]}, "run_times": {"this_calculation": ["r²SCAN+D3 single point, 7 runs (28 atoms): from 18 s (16 k-points, light settings) to 57 s (16 k-points, spin-polarised, light settings) on 4 vCPUs (Intel Xeon), summing to 4.3 min.", "r²SCAN+D3 single point, 5 runs (56 atoms, 8 k-points, spin-polarised, light settings): 11 to 23 s each on 16 vCPUs, summing to 81 s.", "r²SCAN+D3 relaxation, 5 runs (spin-polarised): from 12 s (28 atoms, 90 k-points, 2 steps) to 1.7 min (56 atoms, 64 k-points, 5 steps) on 16 vCPUs, summing to 3.6 min.", "r²SCAN+D3 single point with band energies, 3 runs (28 atoms, 128 k-points, spin-polarised): from 17 s (bands at 24 k-points) to 33 s (bands at 16 k-points) on 16 vCPUs, summing to 78 s.", "s-dftd3, D3 dispersion energies at several volumes (28 atoms): 1 s on 4 vCPUs (AMD EPYC).", "Together these used 1.9 vCPU-hours."]}}